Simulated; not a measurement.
{"formula": "RbLiTiSe3", "space_group": "C2/c", "property": "Bader charges", "method": {"name": "r²SCAN+rVV10, with Bader's analysis of the density", "program": "our DFT code", "known_error": "In our tests on over 100 crystals, our DFT code's and VASP's mean charges of an element differed by 0.01 e in the median, and by about 0.3 e at most, in perchlorates, where our DFT code's match a calculation with all the electrons."}, "notes": ["Sites are numbered by element in the order of the structure's list, and are given only where an element's atoms differ by 0.05 e or more.", "A Bader charge is not an oxidation state: in a salt it's usually smaller, and in an alloy it also counts how the atoms share the space.", "Our own script averages the atoms' charges, and gives any maximum of the density on a bond between two like atoms of a non-metal or metalloid to those atoms."], "caution": "The crystal's structure or ground state is in some doubt; see the notes after the results.", "values": {"mean_charges_e": {"Rb": 0.81, "Li": 0.89, "Ti": 1.72, "Se": -1.14}, "charges_of_unlike_sites_e": {"Se1": -1.1, "Se2": -1.16}, "mean_basin_volumes_Å3": {"Rb": 27.5, "Li": 3.9, "Ti": 10.5, "Se": 37.7}}, "structure": {"cell": {"a": 7.032, "b": 13.041, "c": 6.858, "beta": 99.84}, "sites": [["Rb", "4e", 0, 0.2445, 0.25], ["Li", "4e", 0, 0.9297, 0.25], ["Ti", "4e", 0, 0.5567, 0.25], ["Se", "4e", 0, 0.7348, 0.25], ["Se", "8f", 0.2395, 0.4707, 0.5067]], "relaxed_in": "r²SCAN+rVV10", "starting_structure": "a calculated one, made by putting other elements into a structure from the Materials Project or the Crystallography Open Database and relaxing it with the learned potential PET-OMat"}, "ground_state": {"method": "r²SCAN+rVV10", "program": "our DFT code", "energy_above_hull_meV_per_atom": 17, "magnetic_order": "none"}, "notes_on_the_results": {"notes": ["The remaining notes are on the crystal's structure and ground state.", "At its size, the gap in r²SCAN+rVV10 is typically 20 to 40% too narrow, by our tests, and can be under half the real one."]}, "run_times": {"this_property": ["Our DFT code, r²SCAN+rVV10 single point with Bader charges (12 atoms, 135 k-points): 13 s on 16 vCPUs (AMD EPYC)."]}}